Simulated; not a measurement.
{"formula": "K2CuVS4", "space_group": "Fddd", "property": "band gap", "method": {"name": "HSE06, without phonons or spin–orbit coupling, but for the values that name the coupling", "program": "dft", "known_error": "In our tests on nine compounds of Cu with an early transition metal, HSE06 was usually too wide, by 0.3 eV on average, and in two such oxides of Ag it was within 0.25."}, "notes": ["HSE06's band edges were sought on its k-mesh, at points where the ground state's bands lie at or near their edges, and where its own levels pointed to a narrower gap. So a place that symmetry doesn't fix is usually taken from those bands, and is only rough.", "Coordinates of k are in the reciprocal axes of the conventional cell."], "structure": {"origin_choice": 2, "cell": {"a": 5.378, "b": 12.738, "c": 22.366}, "sites": [["K", "16g", 0.125, 0.125, 0.4454], ["Cu", "8a", 0.125, 0.125, 0.125], ["V", "8b", 0.125, 0.125, 0.625], ["S", "32h", 0.1068, 0.2762, 0.9306]], "relaxed_in": "r²SCAN+rVV10", "starting_structure": "a calculated one from the Materials Project"}, "values": {"band_gap_eV": 2.29, "gap_type": "indirect", "valence_top_at": "near k = (0.48, 0, 0.13)", "conduction_bottom_at": "zone-boundary point k = (0, 0, 1)", "least_direct_gap_eV": 2.51, "least_direct_gap_at": "near k = (0.47, 0, 0)", "band_gap_with_spin_orbit_eV": 2.28}, "ground_state": {"method": "r²SCAN+rVV10", "program": "dft", "energy_above_hull_meV_per_atom": 0, "band_gap_eV": 1.43, "magnetic_order": "none"}, "notes_on_the_results": {"notes": ["The gap with spin–orbit coupling is HSE06's, less the 0.01 eV that the coupling takes from the gap in r²SCAN on this structure."]}, "run_times": {"this_property": ["HSE06 single point with band energies (16 atoms, 75 k-points, bands at 6 k-points): 62 s on 32 vCPUs (AMD EPYC).", "r²SCAN single point (16 atoms, 30 k-points): 10 s on 4 vCPUs (AMD EPYC).", "r²SCAN single point (16 atoms, 160 k-points): 11 s on 16 vCPUs (AMD EPYC).", "r²SCAN single point with band energies (16 atoms, 30 k-points, bands at 43 k-points): 10 s on 16 vCPUs (AMD EPYC).", "r²SCAN single point with band energies, 2 runs (16 atoms, 30 k-points): 21 s (bands at 28 k-points) and 23 s (bands at 30 k-points) on 4 vCPUs (AMD EPYC).", "r²SCAN+SOC single point with band energies (16 atoms, 30 k-points, with a search for the band edges over many further k-points): 22 s on 16 vCPUs (AMD EPYC).", "Together these used 48 vCPU-minutes.", "Of these, the runs added for a study of the band edges with spin–orbit coupling (methods run: r²SCAN, r²SCAN+SOC) used 15 vCPU-minutes.", "A calculation may also rest on runs that weren't added for it."]}}